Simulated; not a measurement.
{"formula": "MnPdPtCu", "space_group": "F-43m", "property": "magnetic moments under pressure", "method": {"name": "r²SCAN, from cells of slightly less and more volume with the shape and atoms relaxed, at 0 K", "program": "dft", "known_error": "In our tests of r²SCAN on three strongly magnetic metals, the net moment's fall with pressure was within 12% of the measured one in two of them, but three times too small in YFe₂, and in 29 crystals whose d ln m/d ln V was 1 or more, another meta-GGA found no magnetic order in half, and typically differed by a factor of two in the rest."}, "notes": ["The values leave out spin–orbit coupling.", "The remaining notes are on the crystal's structure and ground state.", "r²SCAN can give a metal moments that are too large, or that the real one lacks, and can choose the wrong order."], "caution": "The crystal's structure or ground state is in some doubt; see the notes after the results.", "values": {"log_moment_slope_with_log_volume": 0.29, "hydrostatic_bulk_modulus_GPa": 172}, "structure": {"cell": {"a": 6.082}, "sites": [["Mn", "4a", 0, 0, 0], ["Pd", "4c", 0.25, 0.25, 0.25], ["Pt", "4d", 0.75, 0.75, 0.75], ["Cu", "4b", 0.5, 0.5, 0.5]], "relaxed_in": "r²SCAN", "starting_structure": "a calculated one from the Alexandria database"}, "ground_state": {"method": "r²SCAN", "program": "dft", "energy_above_hull_meV_per_atom": 33, "magnetic_order": "antiferromagnetic"}, "notes_on_the_results": {"notes": ["With 2% less and more volume (steps of 0.02 in ln V), and the shape and atoms relaxed, in the same magnetic order, the pressure changes by +3.61 and −3.26 GPa, which is a bulk modulus of 172 GPa.", "The integral of the spin density's size, which is 1.17 μB per atom, changes by −0.59% when squeezed and by +0.57% when stretched, so d ln m/d ln V is 0.29.", "The remaining notes are on the crystal's structure and ground state.", "A non-collinear magnetic order, of which none was calculated, is likely to be lower.", "In its magnetic order, a distortion shifts atoms by up to 0.01 Å, which is averaged out in the structure that is given."]}, "run_times": {"this_property": ["r²SCAN relaxation in a fixed cell, 5 runs (16 atoms, 432 k-points, spin-polarised): from 21 s (1 step) to 73 s (2 steps) on 16 vCPUs, summing to 4.4 min."]}}